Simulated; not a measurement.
{"formula": "Y2TaIr4Ge3", "space_group": "P-4m2", "property": "optical response and colour of a metal", "method": {"name": "r²SCAN", "program": "dft", "known_error": "In our tests on 21 metals, its reflectance near 633 nm missed the measured one by 4 percentage points in the median, but by 19 to 28 in copper, TiN and AuAl₂, and in an earlier test by 38 in VN."}, "notes": ["The spectrum is that of independent particles, without local fields or spin–orbit coupling. The free electrons' damping isn't calculated, but taken as 0.1 eV. The transitions between bands are smeared by 0.1 eV, and their lifetimes, which would smooth peaks and dips, are left out.", "A reflectance is a flat surface's at normal incidence, and the colour is that of its mirror reflection in daylight. They and ε are means over polarisations. The film is free-standing and has that mean ε, and the sunlight is AM1.5G. The sphere is far smaller than the wavelength, and a value for a range is a mean over photon energy. The dip is the lowest clear local minimum from 390 to 750 nm, and its place is only rough.", "The lowest plasmon is taken as the first energy at which ε₁ rises through zero with an ε₂ under 2, or under 5 if that zero is sharp. The strongest peak of energy loss can lie far higher. Over 8 eV ε₁ often grazes zero, so the plasmon can be many eV wide, and another zero could have counted. Its energy hasn't been tested against measurement."], "values": {"unscreened_plasma_energy_of_free_electrons_eV": 2.43, "least_unscreened_plasma_energy_over_polarisations_eV": 1.53, "polarisation_of_plasmon_and_onset": "across c", "lowest_plasmon_eV": 18.04, "interband_onset_eV": null, "reflectance_percent": {"450 nm": 44, "550 nm": 42, "633 nm": 43, "650 nm": 44}, "permittivity_at_633_nm": {"ε1": 7.2, "ε2": 14}, "dip_in_reflectance": {"wavelength_nm": 520, "reflectance_percent": 42}, "interband_ε2": {"0.5 eV": 58, "0.75 eV": 27, "1 eV": 23, "1.25 eV": 17, "1.5 eV": 15, "2 eV": 14, "3 eV": 15, "5 eV": 11}, "colour_CIELAB": {"L*": 71, "a*": 2, "b*": -2, "C*": 2}, "sunlight_absorbed_by_an_opaque_piece_percent": 52, "daylight_through_a_10_nm_film_percent": 31, "width_of_hyperbolic_range_eV": 0.0, "absorption_of_a_small_sphere_in_water_um2_per_um3": {"400 to 700 nm": 11, "700 to 1350 nm": 6.0}, "mean_interband_ε2_from_800_to_2500_nm": 25}, "structure": {"cell": {"a": 4.119, "c": 10.688}, "sites": [["Y", "2g", 0, 0.5, 0.2665], ["Ta", "1a", 0, 0, 0], ["Ir", "1c", 0.5, 0.5, 0.5], ["Ir", "1d", 0, 0, 0.5], ["Ir", "2g", 0, 0.5, 0.8582], ["Ge", "1b", 0.5, 0.5, 0], ["Ge", "2g", 0, 0.5, 0.6297]], "relaxed_in": "r²SCAN", "starting_structure": "a calculated one from the Alexandria database"}, "ground_state": {"method": "r²SCAN", "program": "dft", "energy_above_hull_meV_per_atom": 59, "magnetic_order": "none"}, "notes_on_the_results": {"notes": ["The free electrons' plasma energy is 2.43 eV (2.8 across c and 1.5 along c). The plasmon is given for light polarised across c, where the crystal conducts best. That polarisation's ε₁ first rises through zero at 1.10 eV, but with an ε₂ of 11 that is too damped to count as a plasmon. The lowest zero that is sharp, or has little loss, is the plasmon at 18.04 eV.", "For light polarised across c, the ε₂ of the transitions between bands is already over 1 at 0.3 eV, the lowest energy that is looked at, so no onset is given. A clear window, in which it stays under 1 just above the plasmon, is looked for only where the plasmon lies under 5 eV.", "At 633 nm, depending on the polarisation, it reflects 42% across c and 46% along c, a contrast of 3 points by the unrounded values.", "Between 0.5 and 5 eV, a small sphere of it in water absorbs with its most prominent peak at 1.14 eV, where its cross-section for each volume is 7.4 μm² per μm³ and ε is 1.4 + 9.9i for the polarisation that absorbs most. By 5 eV that cross-section has risen further, to 39. The sphere's plasmon needs ε₁ near −3.5 and a small ε₂.", "From 1.17 eV to 1.79 eV, ε₁ is negative for one polarisation and positive for another, and that is the widest of several such stretches. But to count as hyperbolic it has to be larger in size than ε₂ in both, and no such range is 0.05 eV wide. Within that stretch it comes nearest at 1.52 eV, where ε is 14 + 10i across c and −4.8 + 25i along c."]}, "run_times": {"this_property": ["r²SCAN single point with independent-particle optics (10 atoms, 324 k-points, 162-point k-mesh for the optics, 163 bands, k·p interpolation between the k-points): 1.9 min on 4 vCPUs (AMD EPYC)."]}}